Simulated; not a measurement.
{"formula": "Cs2PdHg2H4", "space_group": "I4/mmm", "property": "spin–orbit splittings at the band edges", "method": {"name": "r²SCAN with spin–orbit coupling", "program": "dft", "known_error": "In our tests on 11 semiconductors with no atom heavier than tellurium, r²SCAN's split-off energies were typically 5% under the measured ones (in Carrier and Wei, arXiv:cond-mat/0403409), while its gaps are usually too narrow, and its spin splittings have had only one test against measurement (Sakano et al., arXiv:1205.3005)."}, "notes": ["The bands, and so the gap, were made self-consistent with spin–orbit coupling, with no atom moved.", "The crystal has an inversion, which with time reversal keeps every level twofold, so no band's spins are split.", "Coordinates of k are in the reciprocal axes of the conventional cell.", "The remaining notes are on the crystal's structure and ground state.", "With spin–orbit coupling a gap in r²SCAN is usually too narrow, so it needn't be nearer the real one than the gap without."], "caution": "The crystal's structure or ground state is in some doubt; see the notes after the results.", "structure": {"cell": {"a": 7.125, "c": 8.621}, "sites": [["Cs", "4d", 0, 0.5, 0.25], ["Pd", "2a", 0, 0, 0], ["Hg", "4e", 0, 0, 0.3229], ["H", "8h", 0.1645, 0.1645, 0]], "relaxed_in": "r²SCAN", "starting_structure": "a calculated one from the Alexandria database"}, "values": {"r²SCAN_gap_without_the_coupling_eV": 0.56, "r²SCAN_gap_with_the_coupling_eV": 0.44, "valence_top_at": "near k = (0, 0, 0.46)", "conduction_bottom_at": "near k = (0.32, 0.32, 0.5)", "valence_spin_splitting_meV": 0, "valence_spin_splitting_coefficient_α_eV_Å": 0, "conduction_spin_splitting_meV": 0, "conduction_spin_splitting_coefficient_α_eV_Å": 0}, "ground_state": {"method": "r²SCAN", "program": "dft", "energy_above_hull_meV_per_atom": 54, "magnetic_order": "none"}, "notes_on_the_results": {"notes": ["Without the coupling, neither edge is a threefold level that lies clear of the other bands, so no split-off energy is given.", "The remaining notes are on the crystal's structure and ground state.", "Without spin–orbit coupling, a narrow gap in r²SCAN of a compound of Sb, Te, Hg or Tl can be too wide as well as too narrow."]}, "run_times": {"this_property": ["r²SCAN+SOC single point with band energies (9 atoms, 4×4×4 k-mesh, with a search for the band edges over many further k-points): 16 s on 16 vCPUs (Intel Xeon)."]}}